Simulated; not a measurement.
{"formula": "Ta14NbV", "space_group": "Cmmm", "property": "magnetic ground state among collinear orders", "method": {"name": "r²SCAN", "program": "dft", "known_error": "On metals of V to Ni other than oxides and halides in our tests, it told rightly whether a magnet has a net moment or is an antiferromagnet in 82 of 96, made strong magnets' net moments 14% too large on average, and gave moments to 13 of 22 that have no magnetic order. Its competing phases and elements may have used any of our builds. Put on one zero, their energies agreed within 0.13 meV per atom in nine of ten, but about one magnetic run in fifty ended in another state."}, "notes": ["The moments are spins alone, and a site's is that within a sphere whose radius is about 0.4 of its atom's shortest bond.", "A label such as Ta5 counts that element's sites, in the structure's order.", "The values with spin–orbit coupling rest on a further run, with no atom moved and the spins started along c. All the others leave it out.", "Plain r²SCAN's moments in the antiferromagnetic metals that we tested were about right where the measured ones are large, but 1 to 2 μB too high where those are about 2 μB or less. Plain r²SCAN also gives moments, small or large, to many metals that have no magnetic order."], "caution": "Some of these results are doubtful; see the notes after them.", "structure": {"cell": {"a": 6.579, "b": 9.318, "c": 9.303}, "sites": [["Ta", "2a", 0, 0, 0], ["Ta", "2b", 0.5, 0, 0], ["Ta", "4e", 0.25, 0.25, 0], ["Ta", "4f", 0.25, 0.25, 0.5], ["Ta", "8n", 0, 0.2486, 0.2488], ["Ta", "8o", 0.2492, 0, 0.2556], ["Nb", "2c", 0.5, 0, 0.5], ["V", "2d", 0, 0, 0.5]], "relaxed_in": "r²SCAN", "starting_structure": "a calculated one from the Alexandria database"}, "values": {"magnetic_order": "antiferromagnetic", "kind_of_order_is_decided_in_this_method": false, "net_moment_μB_per_formula_unit": 0.0, "site_moments_μB": {"Ta5": [0.05, -0.05], "Nb": [0.08, -0.08], "V": [1.56, -1.56]}, "with_spin_orbit": {"sizes_of_spin_moments_μB": {"V": 1.55}}, "without_it_on_the_same_k_points": {"sizes_of_spin_moments_μB": {"V": 1.55}}, "list_of_orders": [{"order": "the ground state's order (spins opposed in none of the V–V pairs at 5.70 Å, none at 6.58 Å and all at 9.30 Å)", "energy_meV_per_magnetic_atom": -3.8}, {"order": "parallel spins", "energy_meV_per_magnetic_atom": 0}, {"order": "spins opposed in half of the V–V pairs at 5.70 Å, all at 6.58 Å and none at 9.30 Å", "energy_meV_per_magnetic_atom": 0.3}, {"order": "spins opposed in half of the V–V pairs at 5.70 Å, all at 6.58 Å and all at 9.30 Å", "energy_meV_per_magnetic_atom": 11.3}, {"order": "spins opposed in all of the V–V pairs at 5.70 Å, none at 6.58 Å and all at 9.30 Å", "energy_meV_per_magnetic_atom": 19.4}]}, "ground_state": {"method": "r²SCAN", "program": "dft", "energy_above_hull_meV_per_atom": 29}, "notes_on_the_results": {"notes": ["By their coarse meshes of k-points, the list's energies can be several meV off.", "The magnetic order is undecided, since the lowest states are too close to rank with confidence. One of them has a net moment of 1.6 μB per formula unit, and the values are for another. Spins are parallel out to 6.58 Å, and opposed in all of the V–V pairs at 9.30 Å and in none at 9.32 Å. The spins form alternating (001) layers, 9.3 Å apart.", "This is the lowest state found from eight collinear starts. The list's distances and energies, per V, are from rougher runs with fewer k-points, on the structure relaxed from parallel spins. With the full k-points, and relaxed only where that promised a gain, this state lies 0.6 meV per V below parallel spins. Relaxing this order promised next to no gain, so its structure is the one to which the parallel start relaxed. The list leaves out further states, from +12.6 up."]}}